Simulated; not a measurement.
{"formula": "Y2AgSn", "space_group": "P2_1/m", "property": "relaxed structure and formation energy", "method": {"name": "r²SCAN", "program": "dft", "known_error": "On alloys and other crystals with few anions or none in our tests, it missed measured formation enthalpies by 0.05 eV per atom and volumes by 1.5% on average. Its competing phases and elements may have used any of our builds. Put on one zero, their energies agreed within 0.13 meV per atom in nine of ten, but about one magnetic run in fifty ended in another state."}, "notes": ["A learned potential took the relaxation's first steps, and DFT finished it. No distortion of lower symmetry was looked for, except any that an order of spins or orbitals brings, so the crystal may be unstable against one.", "The values with spin–orbit coupling rest on a further run, with no atom moved and the spins started along c. All the others leave it out.", "The hull is built from a list of measured and predicted phases of these elements, in the same method. Most of those were relaxed by a learned potential and then loosely by DFT, which in a few left the potential's cell as it was.", "In our tests the cohesive energies of 22 transition metals missed by 0.4 eV per atom on average, and a compound carries its elements' errors in proportion.", "The states at the Fermi level are averaged over about 0.1 eV.", "A label such as Y1 counts that element's sites, in the structure's order.", "The formation energy is relative to hcp Y (ferromagnetic in r²SCAN, unlike the real metal; the moments lower that metal by about 40 meV per Y atom), fcc Ag and grey Sn.", "r²SCAN puts grey tin, the reference for Sn, about 0.1 eV per atom too far below white tin, the metal (against the real difference in Mehl et al., arXiv:2010.07168). So a metal's formation energy can be about 0.1 eV too high for each Sn atom, as our fit to measured intermetallics also finds, with a wide scatter. That changes its energy above the hull only where elemental Sn is a competing phase.", "r²SCAN can give a metal moments that are too large, or that the real one lacks, and can choose the wrong order."], "values": {"formation_energy_eV_per_atom": -0.618, "energy_above_hull_meV_per_atom": 49, "cohesive_energy_eV_per_atom": 4.21, "band_gap_eV": 0.0, "states_at_fermi_level_per_eV_per_atom": 0.42, "unenhanced_sommerfeld_coefficient_mJ_per_K2_per_mol_of_atoms": 1.0, "density_g_per_cm3": 6.38, "volume_Å3_per_atom": 26.31, "magnetic_order": "ferromagnetic", "kind_of_order_is_decided_in_this_method": true, "net_moment_μB_per_formula_unit": 0.89, "formation_energy_with_spin_orbit_eV_per_atom": -0.62, "band_gap_with_spin_orbit_eV": 0.0, "states_at_fermi_level_with_spin_orbit_per_eV_per_atom": 0.43, "dimensions_of_bonding": 3, "is_polar": false, "nearest_neighbours_Å": {"Ag–Sn": 2.92, "Y–Ag": 3.07}, "neighbours": {"Y1": "4 Ag (2 at 3.08, 1 at 3.22 and 1 at 3.36 Å), 3 Sn (2 at 3.18 and 1 at 3.28 Å) and 5 Y (2 at 3.78, 1 at 3.80 and 2 at 3.82 Å)", "Y2": "3 Ag (2 at 3.07 and 1 at 3.35 Å), 4 Sn (3 at 3.17 and 1 at 3.28 Å) and 5 Y (1 at 3.80, 2 at 3.82 and 2 at 3.93 Å)", "Ag": "2 Sn at 2.92 Å and 7 Y at 3.07 to 3.36 Å", "Sn": "2 Ag at 2.92 Å and 7 Y (3 at 3.17, 2 at 3.18 and 2 at 3.28 Å)"}, "lowest_mixture_of_other_formulas": [{"formula": "Y5Sn3", "space_group": "P6_3/mcm", "share_of_atoms": 0.571, "formation_energy_eV_per_atom": -0.866, "structure_is_from": "the Materials Project"}, {"formula": "YAg2", "space_group": "I4/mmm", "share_of_atoms": 0.321, "formation_energy_eV_per_atom": -0.315, "structure_is_from": "the Materials Project"}, {"formula": "YAgSn", "space_group": "P6_3mc", "share_of_atoms": 0.107, "formation_energy_eV_per_atom": -0.666, "structure_is_from": "the Materials Project"}], "energy_above_that_mixture_meV_per_atom": 49}, "structure": {"cell": {"a": 6.19, "b": 4.539, "c": 7.923, "beta": 108.99}, "sites": [["Y", "2e", 0.2037, 0.25, 0.4352], ["Y", "2e", 0.2014, 0.25, 0.914], ["Ag", "2e", 0.6539, 0.25, 0.2869], ["Sn", "2e", 0.6595, 0.25, 0.7917]], "relaxed_in": "r²SCAN", "before_relaxation": {"source": "a calculated one from the Alexandria database", "space_group": "P2_1/m", "cell": {"a": 6.18, "b": 4.593, "c": 7.926, "beta": 109.46}, "sites": [["Y", "2e", 0.2036, 0.25, 0.4338], ["Y", "2e", 0.2069, 0.25, 0.9169], ["Ag", "2e", 0.6583, 0.25, 0.2916], ["Sn", "2e", 0.6661, 0.25, 0.7907]]}}, "notes_on_the_results": {"notes": ["Another structure of this formula, one built by analogy in space group Fm-3m, lies 42 meV per atom above the crystal."]}, "run_times": {"relaxation_and_ground_state": ["The learned potential PET-MAD, first guess at the structure, which DFT may not use (8 atoms): 9 s on 4 vCPUs (AMD EPYC).", "r²SCAN single point, 9 runs (8 atoms): from 9 s (50 k-points, spin-polarised) to 55 s (168 k-points, spin-polarised, light settings) on 4 vCPUs, summing to 3.6 min.", "r²SCAN single point, 25 runs (spin-polarised): from 7 s (8 atoms, 200 k-points, light settings) to 4.2 min (16 atoms, 80 k-points, light settings) on 16 vCPUs, summing to 24 min.", "r²SCAN relaxation, 2 runs (spin-polarised): 57 s (8 atoms, 200 k-points, 6 steps) and 1.7 min (16 atoms, 240 k-points, 5 steps) on 16 vCPUs (Intel Xeon).", "r²SCAN single point with band energies (8 atoms, 480 k-points, bands at 311 k-points, spin-polarised): 17 s on 16 vCPUs (AMD EPYC).", "r²SCAN single point with density of states (8 atoms, 96 k-points, 768-point k-mesh for the density of states, spin-polarised): 16 s on 16 vCPUs (AMD EPYC).", "r²SCAN+SOC single point with density of states (8 atoms, 96 k-points, 768-point k-mesh for the density of states): 54 s on 16 vCPUs (AMD EPYC).", "Together these used 7.7 vCPU-hours."]}}